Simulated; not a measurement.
{"formula": "La3Ag11", "space_group": "Immm", "property": "relaxed structure and formation energy", "method": {"name": "r²SCAN", "program": "dft", "known_error": "On alloys and other crystals with few anions or none in our tests, it missed measured formation enthalpies by 0.05 eV per atom and volumes by 1.5% on average. Its competing phases and elements may have used any of our builds. Put on one zero, their energies agreed within 0.13 meV per atom in nine of ten, but about one magnetic run in fifty ended in another state."}, "notes": ["A learned potential took the relaxation's first steps, and DFT finished it. No distortion of lower symmetry was looked for, except any that an order of spins or orbitals brings, so the crystal may be unstable against one.", "The hull is built from a list of measured and predicted phases of these elements, in the same method. Most of those were relaxed by a learned potential and then loosely by DFT, which in a few left the potential's cell as it was.", "In our tests the cohesive energies of 22 transition metals missed by 0.4 eV per atom on average, and a compound carries its elements' errors in proportion.", "The states at the Fermi level are averaged over about 0.1 eV.", "A label such as La1 counts that element's sites, in the structure's order.", "The formation energy is relative to double hcp La and fcc Ag.", "Our list of phases has no other structure of this formula, so none was compared."], "values": {"formation_energy_eV_per_atom": -0.215, "energy_above_hull_meV_per_atom": 37, "cohesive_energy_eV_per_atom": 3.31, "band_gap_eV": 0.0, "states_at_fermi_level_per_eV_per_atom": 0.53, "unenhanced_sommerfeld_coefficient_mJ_per_K2_per_mol_of_atoms": 1.24, "density_g_per_cm3": 8.59, "volume_Å3_per_atom": 22.13, "magnetic_order": "none", "dimensions_of_bonding": 3, "is_polar": false, "nearest_neighbours_Å": {"Ag–Ag": 2.74, "La–Ag": 3.21}, "neighbours": {"La1": "16 Ag (4 at 3.21, 8 at 3.59 and 4 at 3.74 Å)", "La2": "16 Ag at 3.25 to 3.64 Å", "Ag1": "8 Ag (4 at 2.74 and 4 at 3.02 Å) and 4 La at 3.57 Å", "Ag2": "8 Ag (2 at 2.82, 4 at 2.91 and 2 at 3.02 Å) and 4 La (2 at 3.31 and 2 at 3.74 Å)", "Ag3": "6 Ag at 2.74 to 2.91 Å and 4 La (1 at 3.21, 2 at 3.31 and 1 at 3.64 Å) [1 more Ag at 3.45 Å]", "Ag4": "5 Ag at 2.75 to 2.87 Å and 5 La (2 at 3.25, 1 at 3.48 and 2 at 3.59 Å)"}, "lowest_mixture_of_other_formulas": [{"formula": "La14Ag51", "space_group": "P-6", "share_of_atoms": 0.995, "formation_energy_eV_per_atom": -0.253, "structure_is_from": "the Materials Project"}, {"formula": "Ag", "share_of_atoms": 0.005}], "energy_above_that_mixture_meV_per_atom": 37}, "structure": {"cell": {"a": 4.67, "b": 9.675, "c": 13.713}, "sites": [["La", "2a", 0, 0, 0], ["La", "4i", 0, 0, 0.3029], ["Ag", "2d", 0.5, 0, 0.5], ["Ag", "4h", 0, 0.198, 0.5], ["Ag", "8l", 0, 0.2803, 0.1258], ["Ag", "8l", 0, 0.3581, 0.3281]], "relaxed_in": "r²SCAN", "before_relaxation": {"source": "a calculated one from the Alexandria database", "space_group": "Immm", "cell": {"a": 4.736, "b": 9.72, "c": 13.819}, "sites": [["La", "2a", 0, 0, 0], ["La", "4i", 0, 0, 0.3027], ["Ag", "2d", 0.5, 0, 0.5], ["Ag", "4h", 0, 0.1971, 0.5], ["Ag", "8l", 0, 0.2797, 0.1263], ["Ag", "8l", 0, 0.3581, 0.3277]]}}, "notes_on_the_results": {"notes": ["The relaxed crystal is itself among the listed phases, one from Alexandria.", "No lower state came from starting with parallel or opposed spins."]}, "run_times": {"relaxation_and_ground_state": ["The learned potential PET-MAD, first guess at the structure, which DFT may not use (14 atoms): 14 s on 4 vCPUs (AMD EPYC).", "r²SCAN single point, 4 runs (14 atoms): from 15 s (144 k-points, light settings) to 20 s (45 k-points, spin-polarised) on 4 vCPUs (AMD EPYC), summing to 70 s.", "r²SCAN single point, 10 runs: from 11 s (14 atoms, 135 k-points, spin-polarised, light settings) to 34 s (28 atoms, 72 k-points, spin-polarised, light settings) on 16 vCPUs (AMD EPYC), summing to 3.2 min.", "r²SCAN relaxation, 2 runs (14 atoms, 4 steps): 13 s (135 k-points) and 19 s (288 k-points) on 16 vCPUs (AMD EPYC).", "r²SCAN single point with band energies (14 atoms, 135 k-points, bands at 148 k-points): 21 s on 16 vCPUs (AMD EPYC).", "Together these used 71 vCPU-minutes."]}}